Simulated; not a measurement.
{"formula": "Gd4Zr3O12", "space_group": "P1", "property": "infrared spectrum", "method": {"name": "r²SCAN, from the harmonic vibrations at Γ and the Born charges, with those charges from Berry phases, and with the electronic permittivity in HSE06", "program": "dft", "known_error": "In our tests of r²SCAN on 200 measured infrared and Raman lines of 41 crystals, half of the frequencies were within 1.6% and nine in ten within 7%, soft ones worst, but no intensity was compared with a measurement; none of those tests was on a magnet."}, "notes": ["In our tests HSE06's electronic permittivity was 5% below the measured one in MnO, and 7 to 25% below PBEsol+U's in four oxides.", "By symmetry, the optical modes are 54A, seen in both Raman and infrared spectra.", "Only a few kinds of bond are examined in naming a mode's motion, so it may also stretch others.", "The lines are at their harmonic, transverse frequencies. Stability away from Γ wasn't calculated. Intensities are areas, averaged over directions and for a mole of the formula as it's written. A relative one has the largest as 100. Only the main shares of the kinetic energy are given.", "The remaining notes are on the crystal's structure and ground state.", "The gap in r²SCAN is typically 20 to 30% too narrow, by our tests.", "r²SCAN can choose the wrong magnetic order, or give one to a crystal that really has none."], "caution": "Some of these results are doubtful; see the notes after them.", "values": {"infrared_active_lines": 54, "strongest_line_cm-1": 348, "its_intensity_km_per_mol": 2909, "total_intensity_km_per_mol": 19907, "highest_polar_longitudinal_frequency_cm-1": 708, "lines": [{"frequency_cm-1": 90, "symmetry": "A", "relative_intensity": 2, "raman_active": true, "kinetic_energy": "Gd 53%, Zr 31%, O 16%"}, {"frequency_cm-1": 98, "symmetry": "A", "relative_intensity": 0, "raman_active": true, "kinetic_energy": "Gd 92%"}, {"frequency_cm-1": 107, "symmetry": "A", "relative_intensity": 3, "raman_active": true, "kinetic_energy": "Gd 65%, Zr 25%"}, {"frequency_cm-1": 117, "symmetry": "A", "relative_intensity": 7, "raman_active": true, "kinetic_energy": "Gd 68%, Zr 20%"}, {"frequency_cm-1": 121, "symmetry": "A", "relative_intensity": 0, "raman_active": true, "kinetic_energy": "Gd 77%, Zr 17%"}, {"frequency_cm-1": 124, "symmetry": "A", "relative_intensity": 4, "raman_active": true, "kinetic_energy": "Gd 64%, Zr 30%"}, {"frequency_cm-1": 131, "symmetry": "A", "relative_intensity": 1, "raman_active": true, "kinetic_energy": "Gd 72%, Zr 19%"}, {"frequency_cm-1": 147, "symmetry": "A", "relative_intensity": 9, "raman_active": true, "kinetic_energy": "Gd 49%, O 36%"}, {"frequency_cm-1": 155, "symmetry": "A", "relative_intensity": 5, "raman_active": true, "kinetic_energy": "Gd 75%"}, {"frequency_cm-1": 160, "symmetry": "A", "relative_intensity": 1, "raman_active": true, "kinetic_energy": "Gd 65%, Zr 22%"}, {"frequency_cm-1": 164, "symmetry": "A", "relative_intensity": 0, "raman_active": true, "kinetic_energy": "Gd 62%, Zr 25%"}, {"frequency_cm-1": 179, "symmetry": "A", "relative_intensity": 4, "raman_active": true, "kinetic_energy": "Gd 45%, Zr 42%"}, {"frequency_cm-1": 182, "symmetry": "A", "relative_intensity": 3, "raman_active": true, "kinetic_energy": "Zr 46%, Gd 38%, O 16%"}, {"frequency_cm-1": 189, "symmetry": "A", "relative_intensity": 27, "raman_active": true, "kinetic_energy": "O 49%, Zr 33%, Gd 18%"}, {"frequency_cm-1": 192, "symmetry": "A", "relative_intensity": 7, "raman_active": true, "kinetic_energy": "Zr 49%, Gd 28%, O 22%"}, {"frequency_cm-1": 214, "symmetry": "A", "relative_intensity": 5, "raman_active": true, "kinetic_energy": "Zr 53%, Gd 26%, O 21%"}, {"frequency_cm-1": 218, "symmetry": "A", "relative_intensity": 11, "raman_active": true, "kinetic_energy": "Zr 45%, O 28%, Gd 26%"}, {"frequency_cm-1": 232, "symmetry": "A", "relative_intensity": 9, "raman_active": true, "kinetic_energy": "Zr 52%, O 30%, Gd 18%"}, {"frequency_cm-1": 255, "symmetry": "A", "relative_intensity": 92, "raman_active": true, "kinetic_energy": "O 70%, Zr 23%"}, {"frequency_cm-1": 259, "symmetry": "A", "relative_intensity": 4, "raman_active": true, "kinetic_energy": "O 63%, Zr 27%"}, {"frequency_cm-1": 273, "symmetry": "A", "relative_intensity": 13, "raman_active": true, "kinetic_energy": "O 70%, Zr 19%"}, {"frequency_cm-1": 285, "symmetry": "A", "relative_intensity": 5, "raman_active": true, "kinetic_energy": "O 72%, Zr 18%"}, {"frequency_cm-1": 288, "symmetry": "A", "relative_intensity": 15, "raman_active": true, "kinetic_energy": "Zr 54%, O 40%"}, {"frequency_cm-1": 298, "symmetry": "A", "relative_intensity": 29, "raman_active": true, "kinetic_energy": "O 92%"}, {"frequency_cm-1": 315, "symmetry": "A", "relative_intensity": 42, "raman_active": true, "kinetic_energy": "O 91%", "motion": "stretches Zr–O"}, {"frequency_cm-1": 318, "symmetry": "A", "relative_intensity": 7, "raman_active": true, "kinetic_energy": "O 85%"}, {"frequency_cm-1": 323, "symmetry": "A", "relative_intensity": 13, "raman_active": true, "kinetic_energy": "O 91%"}, {"frequency_cm-1": 330, "symmetry": "A", "relative_intensity": 25, "raman_active": true, "kinetic_energy": "O 90%", "motion": "stretches Zr–O"}, {"frequency_cm-1": 334, "symmetry": "A", "relative_intensity": 13, "raman_active": true, "kinetic_energy": "O 93%"}, {"frequency_cm-1": 343, "symmetry": "A", "relative_intensity": 56, "raman_active": true, "kinetic_energy": "O 82%"}, {"frequency_cm-1": 348, "symmetry": "A", "relative_intensity": 100, "raman_active": true, "kinetic_energy": "O 77%, Zr 22%", "motion": "stretches Zr–O"}, {"frequency_cm-1": 359, "symmetry": "A", "relative_intensity": 9, "raman_active": true, "kinetic_energy": "O 93%"}, {"frequency_cm-1": 367, "symmetry": "A", "relative_intensity": 32, "raman_active": true, "kinetic_energy": "O 85%"}, {"frequency_cm-1": 372, "symmetry": "A", "relative_intensity": 42, "raman_active": true, "kinetic_energy": "O 88%"}, {"frequency_cm-1": 380, "symmetry": "A", "relative_intensity": 13, "raman_active": true, "kinetic_energy": "O 93%"}, {"frequency_cm-1": 392, "symmetry": "A", "relative_intensity": 16, "raman_active": true, "kinetic_energy": "O 94%"}, {"frequency_cm-1": 396, "symmetry": "A", "relative_intensity": 6, "raman_active": true, "kinetic_energy": "O 96%"}, {"frequency_cm-1": 404, "symmetry": "A", "relative_intensity": 2, "raman_active": true, "kinetic_energy": "O 95%", "motion": "stretches Zr–O"}, {"frequency_cm-1": 407, "symmetry": "A", "relative_intensity": 5, "raman_active": true, "kinetic_energy": "O 97%"}, {"frequency_cm-1": 437, "symmetry": "A", "relative_intensity": 8, "raman_active": true, "kinetic_energy": "O 96%"}, {"frequency_cm-1": 460, "symmetry": "A", "relative_intensity": 3, "raman_active": true, "kinetic_energy": "O 97%"}, {"frequency_cm-1": 468, "symmetry": "A", "relative_intensity": 0, "raman_active": true, "kinetic_energy": "O 97%"}, {"frequency_cm-1": 480, "symmetry": "A", "relative_intensity": 0, "raman_active": true, "kinetic_energy": "O 98%", "motion": "stretches Zr–O"}, {"frequency_cm-1": 493, "symmetry": "A", "relative_intensity": 1, "raman_active": true, "kinetic_energy": "O 99%"}, {"frequency_cm-1": 508, "symmetry": "A", "relative_intensity": 1, "raman_active": true, "kinetic_energy": "O 99%", "motion": "stretches Zr–O"}, {"frequency_cm-1": 516, "symmetry": "A", "relative_intensity": 3, "raman_active": true, "kinetic_energy": "O 99%", "motion": "stretches Zr–O"}, {"frequency_cm-1": 538, "symmetry": "A", "relative_intensity": 0, "raman_active": true, "kinetic_energy": "O 99%", "motion": "stretches Zr–O"}, {"frequency_cm-1": 544, "symmetry": "A", "relative_intensity": 0, "raman_active": true, "kinetic_energy": "O 99%", "motion": "stretches Zr–O"}, {"frequency_cm-1": 559, "symmetry": "A", "relative_intensity": 7, "raman_active": true, "kinetic_energy": "O 98%"}, {"frequency_cm-1": 574, "symmetry": "A", "relative_intensity": 5, "raman_active": true, "kinetic_energy": "O 98%"}, {"frequency_cm-1": 584, "symmetry": "A", "relative_intensity": 5, "raman_active": true, "kinetic_energy": "O 98%"}, {"frequency_cm-1": 637, "symmetry": "A", "relative_intensity": 4, "raman_active": true, "kinetic_energy": "O 98%", "motion": "stretches Zr–O"}, {"frequency_cm-1": 654, "symmetry": "A", "relative_intensity": 3, "raman_active": true, "kinetic_energy": "O 99%", "motion": "stretches Zr–O"}, {"frequency_cm-1": 701, "symmetry": "A", "relative_intensity": 0, "raman_active": true, "kinetic_energy": "O 99%", "motion": "stretches Zr–O"}]}, "structure": {"cell": {"a": 6.436, "b": 6.451, "c": 6.45, "alpha": 98.64, "beta": 99.85, "gamma": 99.16}, "sites": [["Gd", "1a", 0, 0, 0], ["Gd", "1a", 0.0926, 0.558, 0.254], ["Gd", "1a", 0.5329, 0.3015, 0.1723], ["Gd", "1a", 0.6974, 0.8347, 0.4734], ["Zr", "1a", 0.2514, 0.0898, 0.5564], ["Zr", "1a", 0.3866, 0.6921, 0.8578], ["Zr", "1a", 0.7775, 0.3944, 0.7242], ["O", "1a", 0.0728, 0.6033, 0.895], ["O", "1a", 0.2147, 0.2568, 0.302], ["O", "1a", 0.322, 0.7774, 0.5518], ["O", "1a", 0.3385, 0.0048, 0.9349], ["O", "1a", 0.4441, 0.3763, 0.7714], ["O", "1a", 0.4631, 0.6404, 0.1716], ["O", "1a", 0.5698, 0.1387, 0.4783], ["O", "1a", 0.7074, 0.7452, 0.8079], ["O", "1a", 0.8141, 0.5067, 0.4468], ["O", "1a", 0.8194, 0.2851, 0.0212], ["O", "1a", 0.9794, 0.1396, 0.6794], ["O", "1a", 0.988, 0.8807, 0.3076]], "relaxed_in": "r²SCAN", "starting_structure": "a guess, made by putting other elements into another crystal's structure, and relaxing or resizing it with learned potentials"}, "ground_state": {"method": "r²SCAN", "program": "dft", "energy_above_hull_meV_per_atom": 10, "magnetic_order": "ferrimagnetic"}, "notes_on_the_results": {"notes": ["The second strongest line, at 255 cm⁻¹, is 92% as strong as the strongest, so a small error could make them change places.", "The Born charges, as means over directions and each element's atoms, are 3.93 for Gd, 5.29 for Zr and −2.63 for O. A line's dipole needn't follow from the mean Born charges, since their principal values run from 4.17 to 6.25 for Zr and from −3.88 to −1.74 for O.", "The remaining notes are on the crystal's structure and ground state.", "The crystal lies 10 meV per atom above another structure of this formula, one built by analogy with a form of Y₄Zr₃O₁₂, in space group P-1.", "Its opposed Gd moments are equal, as in an antiferromagnet, and it counts as ferrimagnetic only because no symmetry relates their sites."]}, "run_times": {"this_property": ["r²SCAN finite-difference Γ-point phonons with their ground state (19 atoms, 48 k-points, spin-polarised): 42 min on 16 vCPUs (AMD EPYC).", "r²SCAN single point with Berry-phase polarisation, 115 runs (19 atoms, 4×4×4 k-mesh, spin-polarised): 77 s to 4.2 min each on 16 vCPUs, summing to 3.2 h.", "HSE06 single point (19 atoms, 18 k-points, spin-polarised): 88 s on 16 vCPUs (AMD EPYC).", "HSE06 DFPT permittivity and Born charges with their ground state (19 atoms, 18 k-points, spin-polarised): 11 min on 32 vCPUs (AMD EPYC).", "Together these used 68 vCPU-hours."]}}